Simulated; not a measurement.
{"formula": "ScHf2Fe4Si4", "space_group": "C2/m", "property": "Bader charges", "method": {"name": "r²SCAN, with Bader's analysis of the density", "program": "our DFT code", "known_error": "In our tests on over 100 crystals, our DFT code's and VASP's mean charges of an element differed by 0.01 e in the median, and by about 0.3 e at most, in perchlorates, where our DFT code's match a calculation with all the electrons."}, "notes": ["Sites are numbered by element in the order of the structure's list, and are given only where an element's atoms differ by 0.05 e or more.", "A Bader charge is not an oxidation state: in a salt it's usually smaller, and in an alloy it also counts how the atoms share the space.", "Our own script averages the atoms' charges, and gives any maximum of the density on a bond between two like atoms of a non-metal or metalloid to those atoms.", "Electrons between the atoms, as in an electride, count as an atom's unless the density has a maximum there.", "The values leave out spin–orbit coupling.", "The remaining notes are on the crystal's structure and ground state.", "r²SCAN puts the magnetic metals Cr, Fe and Co too low in energy beside many of their compounds, so one that has been made can seem unstable, most of all where that element is among its competing phases.", "r²SCAN can give a metal moments that are too large, or that the real one lacks, and can choose the wrong order."], "structure": {"cell": {"a": 14.115, "b": 3.892, "c": 6.541, "beta": 116.67}, "sites": [["Sc", "2a", 0, 0, 0], ["Hf", "4i", 0.1239, 0, 0.5993], ["Fe", "4i", 0.3131, 0, 0.0043], ["Fe", "4i", 0.3282, 0, 0.6403], ["Si", "4i", 0.2208, 0, 0.2407], ["Si", "4i", 0.495, 0, 0.3056]], "relaxed_in": "r²SCAN", "starting_structure": "a calculated one from the Open Quantum Materials Database"}, "values": {"mean_charges_e": {"Sc": 1.6, "Hf": 1.56, "Fe": -0.29, "Si": -0.9}, "charges_of_unlike_sites_e": {"Fe1": -0.12, "Fe2": -0.45, "Si1": -0.64, "Si2": -1.15}, "mean_basin_volumes_Å3": {"Sc": 11.1, "Hf": 13.2, "Fe": 13.2, "Si": 17.5}}, "ground_state": {"method": "r²SCAN", "program": "our DFT code", "energy_above_hull_meV_per_atom": 30, "magnetic_order": "antiferromagnetic"}, "notes_on_the_results": {"notes": ["The remaining notes are on the crystal's structure and ground state.", "The crystal's relaxation began in space group Immm with 11 atoms in the primitive cell, and didn't keep that symmetry.", "Against the structure on which the magnetic orders were first compared, the lowest one's relaxation shifts atoms by up to 0.16 Å."]}, "run_times": {"this_property": ["Our DFT code, r²SCAN single point with Bader charges (22 atoms, 384 k-points, spin-polarised): 3.2 min on 16 vCPUs (AMD EPYC)."]}}